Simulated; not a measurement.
{"series": "Loss of I from GeIₙ as a radical, in the gas", "what_changes": "the number of ligands, n", "about": "These values are gathered from the members' own records, and the series may have further members that aren't given here. A pair of members is compared in the methods that have both. The methods disagree on it if two put it in opposite orders, each by more than any stated margin, and it's otherwise too close to tell if one is within that margin. Signs are counted likewise. A percentage is null where the mean size is within the margin. Agreement between methods doesn't show that they're right.", "quantities": [{"quantity": "the reaction's enthalpy at 298 K, in kJ/mol", "methods_and_checks": ["Single points, in Gaussian bases, on PBE0-D3(BJ) structures, with shared vibrational and spin–orbit terms. CCSD(T) is in a triple-zeta basis, with MP2's correction to quadruple zeta. A member may never have been made. The check that follows covers only the members that are marked as within it. On 36 measured main-group bond enthalpies (nearly all to H, halogens or alkyls, and none of them to Ga or In), ωB97M-V is off by a mean of 10 kJ/mol (3.1%), and passes the marks that were set beforehand."], "members": [{"member": "GeI4", "note": "It's within the check.", "ωB97M-V": 206.1, "PBE0-D3(BJ)": 214.4, "r²SCAN-D4": 202.6, "ωB97M(2)": 226.5, "CCSD(T)": 223.7}, {"member": "GeI3", "note": "It's within the check.", "ωB97M-V": 89.9, "PBE0-D3(BJ)": 114.8, "r²SCAN-D4": 117.6, "ωB97M(2)": 99.6, "CCSD(T)": 92.5}, {"member": "GeI2", "note": "It's within the check. GeI has a degenerate ground state, whose spin–orbit lowering (about 9 kJ/mol to first order) is treated only roughly, and may be missed in part or wholly. Every method shares that error.", "ωB97M-V": 240.2, "PBE0-D3(BJ)": 260.2, "r²SCAN-D4": 259.2, "ωB97M(2)": 255.9, "CCSD(T)": 251.8}, {"member": "GeI", "note": "It's within the check. GeI has a degenerate ground state, whose spin–orbit lowering (about 9 kJ/mol to first order) is treated only roughly, and may be missed in part or wholly. Every method shares that error. Ge has a degenerate ground state, whose spin–orbit lowering (about 12 kJ/mol to first order) is treated only roughly, and may be missed in part or wholly. Every method shares that error.", "ωB97M-V": 257.8, "PBE0-D3(BJ)": 278.4, "r²SCAN-D4": 281.9, "ωB97M(2)": 269.1, "CCSD(T)": 265.2}], "agreement": {"margin": 4.0, "all methods": {"on_each_member's_sign": {"agree": 4, "disagree": 0}, "on_each_pair's_order": {"agree": 6, "disagree": 0}}, "PBE0-D3(BJ) against ωB97M-V": {"on_each_member's_sign": {"agree": 4, "disagree": 0}, "on_each_pair's_order": {"agree": 6, "disagree": 0}, "mean_difference": 18.4, "mean_absolute_difference_as_percent_of_the_mean_size": 9.3, "mean_absolute_difference_in_changes_between_members_as_percent_of_their_mean_size": 9.4}, "r²SCAN-D4 against ωB97M-V": {"on_each_member's_sign": {"agree": 4, "disagree": 0}, "on_each_pair's_order": {"agree": 6, "disagree": 0}, "mean_difference": 16.8, "mean_absolute_difference_as_percent_of_the_mean_size": 9.4, "mean_absolute_difference_in_changes_between_members_as_percent_of_their_mean_size": 18.4}, "ωB97M(2) against ωB97M-V": {"on_each_member's_sign": {"agree": 4, "disagree": 0}, "on_each_pair's_order": {"agree": 6, "disagree": 0}, "mean_difference": 14.3, "mean_absolute_difference_as_percent_of_the_mean_size": 7.2, "mean_absolute_difference_in_changes_between_members_as_percent_of_their_mean_size": 6.8}, "CCSD(T) against ωB97M-V": {"on_each_member's_sign": {"agree": 4, "disagree": 0}, "on_each_pair's_order": {"agree": 6, "disagree": 0}, "mean_difference": 9.8, "mean_absolute_difference_as_percent_of_the_mean_size": 4.9, "mean_absolute_difference_in_changes_between_members_as_percent_of_their_mean_size": 9.1}}}, {"quantity": "the length of the bond that breaks, in Å", "methods_and_checks": ["Relaxed in PBE0-D3(BJ), in the DFT code. On 33 measured gas-phase bond lengths, PBE0-D3(BJ) is off by a mean of 0.009 Å (0.5%), and passes the marks that were set beforehand."], "members": [{"member": "GeI4", "PBE0-D3(BJ)": 2.504}, {"member": "GeI3", "PBE0-D3(BJ)": 2.536}, {"member": "GeI2", "PBE0-D3(BJ)": 2.554}, {"member": "GeI", "PBE0-D3(BJ)": 2.525}]}]}